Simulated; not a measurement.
{"formula": "Ba3ZnO4", "space_group": "R-3c", "property": "large polarons", "method": {"name": "r²SCAN, by Fröhlich's model and Feynman's solution of it, from the band masses, the Born charges and the vibrations at Γ", "program": "dft", "known_error": "In our tests on six simple semiconductors and halides, the electrons' coupling lay within 20% of the value that follows from measurements in five (listed by Devreese, arXiv:cond-mat/0004497) and was half of it in CuCl (whose measured phonon we took from memory), and holes, edges of d or f bands and compounds of Pb, Bi or Po weren't tested."}, "notes": ["Masses are in electron masses, at the polar phonons' energy from each band edge, and α is the Fröhlich coupling. The model leaves out short-range forces, which can trap a carrier whatever its α.", "Here k is in the reciprocal vectors of the cell that is given.", "The remaining notes are on the crystal's structure and ground state.", "The gap in r²SCAN is typically 20 to 30% too narrow, by our tests."], "caution": "Some of these results are doubtful; see the notes after them.", "structure": {"cell": {"a": 7.904, "c": 16.534}, "sites": [["Ba", "18e", 0.4118, 0, 0.25], ["Zn", "6a", 0, 0, 0.25], ["O", "6b", 0, 0, 0], ["O", "18e", 0.7624, 0, 0.25]], "relaxed_in": "r²SCAN", "starting_structure": "a calculated one, made by putting other elements into a structure from the Materials Project or the Crystallography Open Database and relaxing it with the learned potential PET-OMat"}, "values": {"electron_frohlich_coupling": 3.54, "electron_polaron_binding_meV": 172, "electron_polaron_mass_m_e": 2.1, "hole_frohlich_coupling": 4.65, "hole_polaron_binding_meV": 228, "hole_polaron_mass_m_e": 6.3, "mean_longitudinal_polar_phonon_meV": 46}, "ground_state": {"method": "r²SCAN", "program": "dft", "energy_above_hull_meV_per_atom": 27, "magnetic_order": "none"}, "notes_on_the_results": {"notes": ["ε∞ is 3.98 and ε₀ is 23.0, and 1/ε∞ − 1/ε₀, as a mean over directions, is 0.207. The longitudinal polar modes that screen most lie between 41 and 72 meV.", "Electrons, at a point near k = (0, 0, 0.67): the conductivity mass is 0.96, and α uses ⟨√m⟩² = 0.96. Summed over the polar modes, α is 3.54, and with a mean phonon of 46 meV the length √(ħ/2mω) is 9.3 Å. The polaron is bound by 172 meV, and its mass is 2.1. At 0.21 Å⁻¹ from this edge the band is still within 0.05 eV of it, where even the heaviest fitted mass would put it 0.16 eV away. So the band is flatter along that way than the model takes it to be, or has another valley there, and these carriers' values are rough.", "Holes, at Γ: the conductivity mass is 1.6, and α uses ⟨√m⟩² = 1.6, over 2 bands. Summed over the polar modes, α is 4.65, and with a mean phonon of 46 meV the length √(ħ/2mω) is 7.2 Å. The polaron is bound by 228 meV, and its mass is 6.3. The bands' mixing, which is left out, would make the polaron heavier. By direction and band, the masses run from about 0.54 to 5.0 or more, so one mass stands for them only roughly."]}, "run_times": {"this_property": ["r²SCAN DFPT Γ-point phonons, permittivity and Born charges with their ground state (16 atoms, 4×4×4 k-mesh, further k-points of its own for the field's response): 69 s on 16 vCPUs (AMD EPYC).", "r²SCAN single point with band energies, 2 runs (16 atoms, 50 k-points): 14 s (bands at 71 k-points) and 16 s (bands at 56 k-points) on 16 vCPUs (AMD EPYC).", "r²SCAN single point with band energies, 4 runs (16 atoms, 50 k-points): from 10 s (bands at 6 k-points) to 18 s (bands at 21 k-points) on 4 vCPUs (AMD EPYC), summing to 54 s.", "Together these used 30 vCPU-minutes."]}}